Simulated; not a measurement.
{"formula": "YScO2Se", "space_group": "P2_1/m", "property": "point defect", "of": {"defect": "F on Se's site"}, "method": {"name": "HSE06 supercell at one k-point, with the atoms held where r²SCAN left them after a search in PBEsol, and corrected for its size", "program": "VASP 6.6.1, with our DFT code for the band gap and the permittivities, and pydefect 0.10.1 for the correction"}, "notes": ["Charges from +1 to −1 were calculated, in a supercell of 60 atoms whose images lie 10.1 Å apart. There, at one mean-value k-point, away from Γ, VASP relaxed eleven defect structures with PBEsol, and then, with r²SCAN, the best at each charge that the defect held. A relaxation stops, often at its first step in the second functional, once it is predicted to gain under 4 meV more in the first or 8 meV in the second, and that gain is counted. One that runs out of steps may have up to 50 meV left. The size correction (after Kumagai and Oba) uses a static permittivity of 11 to 21 by axis.", "Only the nearest neighbours are listed, so longer bonds may be left out.", "The remaining notes are on the crystal's structure and ground state.", "The gap in r²SCAN is typically 20 to 30% too narrow, by our tests."], "caution": "Some of these results are doubtful; see the notes after them.", "values": {"host_band_gap_eV": 3.25, "stable_charges": [1, 0], "transition_levels": [{"charges": "+1/0", "above_valence_band_eV": 2.73, "below_conduction_band_eV": 0.52}]}, "structure": {"cell": {"a": 6.378, "b": 3.935, "c": 7.322, "beta": 110.66}, "sites": [["Y", "2e", 0.1879, 0.25, 0.4343], ["Sc", "2e", 0.1562, 0.25, 0.9269], ["O", "2e", 0.9691, 0.25, 0.1038], ["O", "2e", 0.9861, 0.25, 0.6333], ["Se", "2e", 0.5328, 0.25, 0.2551]], "relaxed_in": "r²SCAN", "starting_structure": "a calculated one from the Alexandria database"}, "ground_state": {"method": "r²SCAN", "program": "our DFT code", "energy_above_hull_meV_per_atom": 5, "magnetic_order": "none"}, "notes_on_the_results": {"notes": ["VASP then ran HSE06 on four of the defect's structures and on the perfect cell, with the atoms held. Those are the states that were stable in r²SCAN or might become so, and the hybrid hasn't tested any other charge. The valence-band top is the perfect cell's highest level, moved by r²SCAN's step from its k-point to the true top, and the gap of 3.2 eV is HSE06's by our DFT code.", "As the Fermi level rises through the gap, the defect's charge goes from +1 to 0. (+1/0) lies 2.73 eV above the valence-band top and 0.52 eV below the conduction-band bottom. No negative state was found to be stable in the gap (though the crossing (0/−1) lies only 0.06 eV inside the conduction band).", "Counting from the valence-band top, the study from r²SCAN's energies, in the same gap, has (+1/0) at 2.58 eV; (0/−1) unsettled at 3.21 eV. That study's energy at a charge of 0 isn't plain r²SCAN's, whose self-interaction tends to spread a carrier. The trapped electron's energy is taken from its orbital, as calculated in the same structure without that carrier.", "At a charge of +1, it has 3 Y at 2.30 to 2.58 Å and 1 O at 2.72 Å, where Se had 1 Sc at 2.73 Å, 3 Y at 2.93 to 3.06 Å and 1 O at 3.22 Å (of which 1 Sc is now 3.61 Å away), and lies 1.1 Å off the site. At a charge of 0, with one unpaired electron and 48% of the atoms' spin on one Sc, it has 3 Y at 2.26 to 2.49 Å and 1 O at 2.66 Å, where Se had 1 Sc at 2.73 Å, 3 Y at 2.93 to 3.06 Å and 1 O at 3.22 Å (of which 1 Sc is now 3.72 Å away), and lies 1.3 Å off the site.", "With self-interaction taken out, the study in r²SCAN traps an electron 0.67 eV from the conduction-band bottom, at a charge of 0. Methods can differ by half an eV or more on such a carrier, even on one structure.", "HSE06 often makes so wide a gap too narrow, by a few tenths of an eV or, in the widest, by over 2 eV, so levels may lie further from one edge or both than is given, and one just inside the true gap may be missed."], "on_the_method": {"known_error": "Twenty donors' levels were 0.13 eV from measured ones on average, but the eight deeper than 0.1 eV were 0.3 off and the worst 1.2."}}, "run_times": {"this_property": ["Our DFT code, r²SCAN single point (10 atoms, 54 k-points): 9 s on 4 vCPUs (AMD EPYC).", "Our DFT code, HSE06 single point with band energies (10 atoms, 54 k-points, bands at 3 k-points): 46 s on 16 vCPUs (AMD EPYC).", "Our DFT code, r²SCAN single point with band energies (10 atoms, 120 k-points, bands at 4 k-points): 12 s on 4 vCPUs (AMD EPYC).", "Our DFT code, r²SCAN DFPT Γ-point phonons, permittivity and Born charges with their ground state (10 atoms, 54 k-points, further k-points of its own for the field's response): 26 s on 16 vCPUs (AMD EPYC).", "pydefect, finite-size charge corrections, 16 runs: 1 to 3 s each on 4 vCPUs, summing to 35 s.", "Its runs, timed or not, include those on the perfect crystal, and the semilocal search for the defect's structures."]}}